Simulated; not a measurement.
{"series": "Ni(CH2CHCH2)2* → Ni(CH2CHCH2)(CH2CHCH)* + H* on NiSi(111)", "what_changes": "the layer that covers the face", "about": "These values are gathered from the members' own records, and the series may have further members that aren't given here. A pair of members is compared in the methods that have both. The methods disagree on it if two put it in opposite orders, each by more than any stated margin, and it's otherwise too close to tell if one is within that margin. Signs are counted likewise. A percentage is null where the mean size is within the margin. Agreement between methods doesn't show that they're right.", "quantities": [{"quantity": "the top above the free molecule, in eV", "methods_and_checks": ["Plane-wave PAW DFT. rev-vdW-DF2 made the structures and vibrations, from starts that learned potentials proposed, and r²SCAN+rVV10, optB88-vdW and RPBE are single points on those structures. optB88-vdW is close kin to rev-vdW-DF2, so their agreement shows little. RPBE has no dispersion, so it binds large fragments too weakly, to the slab and to each other. A star marks what is adsorbed. Energies are electronic, with no zero-point energy unless they say so. PET-MAD ran with D3 dispersion. A covered cell keeps its whole layer, and no barrier to getting through that is counted. Against 15 barriers of small molecules on Ru, Rh, Ir and NiAl, derived from measurements (three are those of functionals that match molecular beams, one of them RPBE), the mean absolute error was 0.41 eV (46% of the mean size) in rev-vdW-DF2, 0.50 (55%) in r²SCAN+rVV10, 0.35 (39%) in optB88-vdW and 0.16 (18%) in RPBE. On average rev-vdW-DF2 put the 7 from the gas 0.56 eV (77%) too low, the 5 splittings on the surface 0.29 eV (31%) too low and the 3 recombinations 0.28 eV (22%) too high. In rev-vdW-DF2, 29 differences between them of over 0.2 eV (0.87 on average) were 58% off, and 86% had the right sign. So rev-vdW-DF2 missed our pass mark (0.2 eV and 25%, with differences under 50% off and 85% right in sign). RPBE met it. Trends between faces are barely tested. No measured case had a halogen, a precursor or a large ligand, or was on Mo or a silicide. That check is of clean faces. Among spectators only two values were checked, water's binding among O on Ru and CO's barrier to burning among O on Rh (with 0.44 of a layer, against the measured 0.5), and the mean absolute error was 0.18 eV (20% of the mean size) in rev-vdW-DF2, 0.33 (37%) in r²SCAN+rVV10, 0.18 (21%) in optB88-vdW and 0.27 (30%) in RPBE. These are too few for a pass."], "members": [{"member": "none", "rev-vdW-DF2": -1.99, "r²SCAN+rVV10": -2.32, "optB88-vdW": -2.04, "RPBE": -0.53}, {"member": "CH2CHCH2*, 2 in the cell, or 1.7 a nm²", "note": "Its own record lists doubts. ", "rev-vdW-DF2": -1.37, "r²SCAN+rVV10": -1.58, "optB88-vdW": -1.37, "RPBE": 0.38}, {"member": "H*, 3 in the cell, or 2.6 a nm²", "note": "Its own record lists doubts. ", "rev-vdW-DF2": -1.44, "r²SCAN+rVV10": -1.76, "optB88-vdW": -1.34, "RPBE": 0.37}, {"member": "N(CH3)2*, 3 in the cell, or 2.6 a nm²", "note": "Its own record lists doubts. ", "rev-vdW-DF2": -0.83, "r²SCAN+rVV10": -1.14, "optB88-vdW": -0.84, "RPBE": 1.64}, {"member": "Si*, 3 in the cell, or 2.6 a nm²", "note": "Its own record lists doubts.", "rev-vdW-DF2": -0.46, "r²SCAN+rVV10": -0.6, "optB88-vdW": -0.46, "RPBE": 0.89}, {"member": "CH3*, 6 in the cell, or 5.2 a nm²", "note": "Its own record lists doubts. ", "rev-vdW-DF2": 0.94, "r²SCAN+rVV10": 0.73, "optB88-vdW": 0.97, "RPBE": 3.47}, {"member": "Cl*, 6 in the cell, or 5.2 a nm²", "note": "Its own record lists doubts. ", "rev-vdW-DF2": -0.46, "r²SCAN+rVV10": -0.69, "optB88-vdW": -0.43, "RPBE": 1.92}, {"member": "I*, 6 in the cell, or 5.2 a nm²", "note": "Its own record lists doubts. ", "rev-vdW-DF2": 0.05, "r²SCAN+rVV10": -0.04, "optB88-vdW": 0.22, "RPBE": 2.9}, {"member": "Ni*, 9 in the cell, or 7.8 a nm²", "note": "Its own record lists doubts.", "r²SCAN+rVV10": -3.37, "optB88-vdW": -2.65, "RPBE": -0.98}]}]}